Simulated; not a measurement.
{"formula": "Na2HfSi2O7", "space_group": "P-1", "property": "point defect", "of": {"defect": "Na on Hf's site"}, "method": {"name": "r²SCAN supercell at one k-point, searched from several starting structures in PBEsol, corrected for its size, and set against HSE06's band edges", "program": "VASP 6.6.1, with our DFT code for the band edges and the permittivity, and pydefect 0.10.1 for the correction"}, "notes": ["Charges from +3 to −3 were calculated, in a supercell of 96 atoms whose images lie 10.6 Å apart. There, at one mean-value k-point, away from Γ, VASP relaxed 34 defect structures with PBEsol, and then, with r²SCAN, the best at each charge that the defect held. A relaxation stops, often at its first step in the second functional, once it is predicted to gain under 4 meV more in the first or 8 meV in the second, and that gain is counted. One that runs out of steps may have up to 50 meV left. The size correction (after Kumagai and Oba) uses a static permittivity of 8.0 to 12.0 by axis.", "Each charge's spin was chosen at a k-point that splits degenerate levels, and in PBEsol unless another came close there, so a higher one may be the true one. Only the nearest neighbours are listed, so longer bonds may be left out.", "The remaining notes are on the crystal's structure and ground state.", "The gap in r²SCAN is typically 20 to 30% too narrow, by our tests."], "caution": "Some of these results are doubtful; see the notes after them.", "structure": {"cell": {"a": 5.43, "b": 6.558, "c": 8.839, "alpha": 70.98, "beta": 87.72, "gamma": 86.04}, "sites": [["Na", "2i", 0.2399, 0.3875, 0.1057], ["Na", "2i", 0.2604, 0.1539, 0.5072], ["Hf", "2i", 0.2783, 0.7925, 0.2725], ["Si", "2i", 0.1867, 0.5606, 0.6643], ["Si", "2i", 0.2737, 0.8516, 0.8549], ["O", "2i", 0.0363, 0.0092, 0.7863], ["O", "2i", 0.0978, 0.5062, 0.326], ["O", "2i", 0.2196, 0.6139, 0.8348], ["O", "2i", 0.2167, 0.7804, 0.5138], ["O", "2i", 0.3218, 0.7849, 0.0438], ["O", "2i", 0.3879, 0.3713, 0.6627], ["O", "2i", 0.4738, 0.0701, 0.2463]], "relaxed_in": "r²SCAN", "starting_structure": "a calculated one from the Materials Cloud three-dimensional crystals database, as copied in the data set Massive Atomic Diversity"}, "values": {"stable_charges": null, "transition_levels": null}, "ground_state": {"method": "r²SCAN", "program": "our DFT code", "energy_above_hull_meV_per_atom": 0, "magnetic_order": "none"}, "notes_on_the_results": {"notes": ["The band edges are HSE06's, by our DFT code, 6.5 eV apart. Aligned by the mean electrostatic potential, HSE06's valence-band top lies 0.79 eV below r²SCAN's, and its conduction-band bottom 0.27 eV above r²SCAN's, whose gap is 5.41 eV with the supercell's settings. These values leave out spin–orbit coupling, which hardly changes the ground state's gap. Unless it is said below, a deep level stays put while those edges move, so its depth changes by that edge's shift.", "The defect's levels aren't settled, since at a charge of −3 a run didn't finish or didn't settle.", "The study goes on without counting those runs of the defect, so none of the numbers below is settled. As the Fermi level rises through the gap, the defect's charge goes from +1 to 0, then −2, then −3. (+1/0) lies 0.43 eV above the valence-band top and 6.05 eV below the conduction-band bottom. (0/−2) lies 1.69 eV above the valence-band top and 4.79 eV below the conduction-band bottom. It takes more than one electron at once, but there the charge −1 lies 0.03 eV higher, so near that a negative U isn't shown. (−2/−3) lies 2.83 eV above the valence-band top and 3.65 eV below the conduction-band bottom.", "At a charge of −3, it has 6 O at 2.21 to 2.37 Å, where Hf had 6 O at 2.04 to 2.12 Å. At a charge of −2, with one unpaired electron and 61% of the atoms' spin on one O, it has 6 O at 2.21 to 2.33 Å, where Hf had 6 O at 2.04 to 2.12 Å, and one Na atom has moved 1.9 Å off its site. At a charge of 0, with one unpaired electron and 54% of the atoms' spin on one O, it has 6 O at 2.20 to 2.41 Å, where Hf had 6 O at 2.04 to 2.12 Å, and 2 O atoms have moved 1.2 to 1.3 Å off their sites, and two O have formed a bond of 1.50 Å. At a charge of +1, with four unpaired electrons and 68% of the atoms' spin on five O, it has 6 O at 2.18 to 2.36 Å, where Hf had 6 O at 2.04 to 2.12 Å, and one O atom has moved 1.0 Å off its site.", "Formation energy, not settled: 3.10 eV with the Fermi level in mid-gap (6.18 eV at the valence-band top and −6.62 eV at the conduction-band bottom), under the conditions of growth that favour the defect most, with chemical potentials, counted from the elements at 0 K, of −2.50 eV for Na and −9.59 eV for Hf, in equilibrium with O₂ gas at 1000 K and 1 bar, solid Na₂Si₂O₅ from the Materials Project and solid Na₂SiO₃ from the Materials Project. Under the conditions that favour it least, it costs 5.83 eV more. Where the energy is below zero, the defect would form until it had moved the Fermi level.", "At a charge of −2 the defect can capture an electron from the conduction-band bottom, which frees 3.65 eV. Its luminescence isn't settled, since its levels aren't, so these numbers are only for information. The atoms then move, by 7.4 amu^½ Å in mass-weighted distance, and give 0.74 eV to phonons, so the emission peaks at 2.91 eV. Of that relaxation, 0.32 eV is the correction for the cell's size, mostly for the ions' polarisation beyond it. The motion and its forces are only those within the cell. By the forces that set off that motion, the phonons' mean energy is 111 meV, and so the Huang–Rhys factor is 6.7. That makes the band 0.67 eV wide at half its height in the cold, and 0.68 eV at 300 K. The two states' parabolas cross 2.9 eV up, which is the classical barrier to capture without light. Any error in HSE06's gap passes into these energies.", "At a charge of −3 at least one starting structure didn't settle, or rearranged the whole cell, and is left out. (+1/0) lies inside r²SCAN's own valence band, and is in the gap only if it really stays put while that edge moves to HSE06's."], "on_the_method": {"known_error": "This sort of defect wasn't checked systematically, but donors' levels deeper than 0.1 eV were 0.4 eV from measured ones on average, and anion vacancies' 0.6 eV; formation energies were 0.5 eV off for Schottky and Frenkel pairs, nearly all in halides, and a like calculation of neutral oxygen vacancies was 0.8 eV off."}}, "run_times": {"this_property": ["Our DFT code, r²SCAN single point (24 atoms, 45 k-points): 7 s on 16 vCPUs (AMD EPYC).", "Our DFT code, HSE06 single point (24 atoms, 18 k-points): 53 s on 16 vCPUs (AMD EPYC).", "Our DFT code, r²SCAN single point with band energies (24 atoms, 72 k-points, bands at 4 k-points): 9 s on 16 vCPUs (AMD EPYC).", "Our DFT code, r²SCAN DFPT Γ-point phonons, permittivity and Born charges with their ground state (24 atoms, 45 k-points, further k-points of its own for the field's response): 70 s on 16 vCPUs (AMD EPYC).", "pydefect, finite-size charge corrections, 37 runs: 2 to 3 s each on 4 vCPUs, summing to 79 s.", "Its runs, timed or not, include those on the perfect crystal, and any on an element, but not those behind its hull of competing phases."]}}